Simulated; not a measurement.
{"formula": "La2Pt2Ag3", "space_group": "C2/m", "property": "plasma frequency and Fermi velocity", "method": {"name": "r²SCAN", "program": "The DFT code and BoltzTraP2 26.3.1", "known_error": "In our tests on 28 metals, its plasma frequencies missed the measured ones by 13% in the median and were mostly too high, most of all in the magnets Fe and FeSn, at 1.7 and 2.6 times the measured."}, "notes": ["BoltzTraP2 interpolated the bands from 2973 irreducible k-points. The sums over the Fermi surface are at 300 K, without spin–orbit coupling. The plasma frequency is Drude's, unscreened. All electrons are taken to have one mean free path λ, which isn't calculated. Correlations that make electrons heavier are left out."], "values": {"plasma_frequency_eV": 3.67, "rms_fermi_velocity_1e5_m_per_s": 5.15, "resistivity_times_mean_free_path_1e-16_ohm_m2": 19.9, "lowest_plasma_frequency_eV": 2.93, "highest_plasma_frequency_eV": 4.17, "resistivity_times_mean_free_path_along_best_axis_1e-16_ohm_m2": 15.6, "resistivity_times_mean_free_path_along_worst_axis_1e-16_ohm_m2": 31.3}, "structure": {"cell": {"a": 10.192, "b": 4.233, "c": 7.262, "beta": 97.54}, "sites": [["La", "4i", 0.3814, 0, 0.664], ["Pt", "4i", 0.0963, 0, 0.6521], ["Ag", "2a", 0, 0, 0], ["Ag", "4i", 0.309, 0, 0.1084]], "relaxed_in": "r²SCAN", "starting_structure": "a calculated one from the Alexandria database"}, "ground_state": {"method": "r²SCAN", "program": "dft", "energy_above_hull_meV_per_atom": 58, "magnetic_order": "none"}, "notes_on_the_results": {"notes": ["The plasma frequency is 4.17 eV along b, 3.81 normal to the ab plane and 2.93 along a, with a root mean square of 3.67. On their own k-mesh, these sums have 0.43 states per eV and atom at the Fermi level.", "The resistivity times λ is 15.6 × 10⁻¹⁶ Ω m² along b, 18.3 normal to the ab plane and 31.3 along a, with a harmonic mean of 19.9."]}, "run_times": {"this_property": ["r²SCAN single point with band energies, 9 runs (7 atoms, 300 k-points): from 10 s (bands at 320 k-points) to 30 s (bands at 991 k-points) on 16 vCPUs (AMD EPYC), summing to 2.8 min.", "BoltzTraP2, band interpolation and Boltzmann transport, 4 runs (7 atoms, 4 bands): from 3 s (164 irreducible k-points) to 48 s (2,973 irreducible k-points) on 4 vCPUs (AMD EPYC), summing to 61 s.", "Together these used 49 vCPU-minutes."]}}